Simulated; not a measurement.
{"step": "CH3C* → CH2C* + H*", "face": "Rh(111)", "about": "Part of a network of reactions for the thermal atomic layer deposition of Rh on itself. The slab was cut from the crystal at rev-vdW-DF2's lattice (a = 3.811 Å), and is 6.6 Å thick, with its lowest 50% of atoms held. In rev-vdW-DF2's tests of this slab with Cl, CO and an adatom, a finer k-mesh than the energies' moved an energy of adsorption by up to 0.01 eV (0.6%), a wider cell (where the site was the same) by 0.04 eV (2.1%), and more held layers by 0.06 eV (3.0%), where the percentages are of those energies' mean size. The clean slab has no moment in rev-vdW-DF2, but r²SCAN+rVV10 has a magnetic state that is 3 meV an atom lower, which isn't used.", "method": "Plane-wave PAW DFT in our DFT code. rev-vdW-DF2 made the structures and vibrations, from starts that learned potentials proposed, and r²SCAN+rVV10, optB88-vdW and RPBE are single points on those structures. optB88-vdW is close kin to rev-vdW-DF2, so their agreement shows little, and RPBE has no dispersion, so it binds large fragments too weakly. A star marks what is adsorbed. Each fragment is alone in its cell on a clean face, where a film that grows is crowded and rough. Energies are electronic, with no zero-point energy unless they say so. The slab is Rh64, with its lowest 32 atoms held, in a cell of 1.01 nm² by 22.5 Å, with a dipole correction. Its k-mesh is 2×2 shifted for structures and 3×3 shifted for energies, which are extrapolated from a Gaussian smearing of 0.2 eV. Each energy had a search for lower electronic states. rev-vdW-DF2's also tested for a magnet, and the other methods have spin only where it found one. Wavenumbers are with the slab held still, so by the reduced mass the stretch of a bond to one of its atoms is too low, by up to about half where that atom is much the lighter. Reactants and products are each at their lowest found, and apart, from runs that aren't among those timed here. Atoms count as bonded within 1.22 times the sum of their covalent radii plus 0.1 Å, and hollows of different stacking aren't told apart.", "search": "The learned potential PET-MAD began 18 scans and 40 guesses with the bonds half made, and refined the lowest, which it also tried at 24 other places. Another learned potential climbed from 32 copies of the lowest tops. DFT tried 2 of the lowest paths, and a lower one may exist. Moves between sites and conformers are taken to be faster than the step. One calculator jumped between all these structures, which is the likely cause of any warning on its trajectory's energy.", "known_errors": ["Against 15 barriers of small molecules on Ru, Rh, Ir and NiAl, derived from measurements (three are those of functionals that match molecular beams, one of them RPBE), the mean absolute error was 0.41 eV (46% of the mean size) in rev-vdW-DF2, 0.50 (55%) in r²SCAN+rVV10, 0.35 (39%) in optB88-vdW and 0.16 (18%) in RPBE. On average rev-vdW-DF2 put the 7 from the gas 0.56 eV (77%) too low, the 5 splittings on the surface 0.29 eV (31%) too low and the 3 recombinations 0.28 eV (22%) too high. In rev-vdW-DF2, 29 differences between them of over 0.2 eV (0.87 on average) were 58% off, and 86% had the right sign. So rev-vdW-DF2 missed our pass mark (0.2 eV and 25%, with differences under 50% off and 85% right in sign). RPBE met it. Trends between faces are barely tested. No measured case had a halogen, a precursor or a large ligand, or was on Mo or a silicide.", "A random 162 steps were searched again on PET-MAD alone, about three times as hard and from another seed. In rev-vdW-DF2 its top was over 0.1 eV lower (about 14% of a typical barrier) in 24, and that much higher in 11. Only 10 of the lower ones were converged saddles that lead to the products, and those were at most 0.5 eV lower.", "As a test of the program alone, VASP made r²SCAN+rVV10 single points on the same structures for 1099 steps of smaller fragments without spin. Its barriers differed from our DFT code's by a mean 0.004 eV (0.6% of their mean size), and by at most 0.03."], "outcome": "The top is a saddle that was converged on DFT's forces, with a negative curvature along its mode. DFT relaxations from its two sides gave the structures before and after it. Those could stop at 0.05 eV/Å, so either may be a shelf and no true minimum.", "top_above_the_reactants_eV": {"rev-vdW-DF2": 0.87, "r²SCAN+rVV10": 0.82, "optB88-vdW": 0.96, "RPBE": 1.05, "range": "0.23 eV, 25% of their mean size (0.14 eV without RPBE)"}, "reaction_energy_eV": {"rev-vdW-DF2": 0.23, "r²SCAN+rVV10": 0.14, "optB88-vdW": 0.3, "RPBE": 0.42, "range": "0.28 eV, 103% of their mean size (0.16 eV without RPBE)", "signs": "agree"}, "rates": {"about": "By transition-state theory, at kT/h over the highest in free energy of the top and the two sides, with no tunnelling, diffusion or count of equivalent paths. Where two fragments meet, a constant is per site, and is to be multiplied by both coverages. The adsorbate's atoms vibrate harmonically on a rigid slab, with imaginary modes and those under 50 cm⁻¹ raised to that, which understates the entropy of what is loosely bound.", "°C": [200, 300, 400], "forward": {"rev-vdW-DF2_zero_point_change_to_the_top_eV": -0.13, "rev-vdW-DF2_prefactor_over_the_top_at_300_°C_per_s": "2.5e+12", "log10_rate_constant_per_s": {"rev-vdW-DF2": [4.5, 5.9, 6.9], "r²SCAN+rVV10": [5.0, 6.4, 7.3], "optB88-vdW": [3.5, 5.1, 6.2], "RPBE": [2.5, 4.3, 5.5], "range": [2.5, 2.1, 1.8], "range_without_RPBE": [1.5, 1.3, 1.1]}}, "backward": {"rev-vdW-DF2_zero_point_change_to_the_top_eV": 0.0, "rev-vdW-DF2_prefactor_over_the_top_at_300_°C_per_s": "1.2e+13", "log10_rate_constant_per_s": {"rev-vdW-DF2": [6.2, 7.5, 8.4], "r²SCAN+rVV10": [5.8, 7.1, 8.1], "optB88-vdW": [6.1, 7.3, 8.2], "RPBE": [6.3, 7.5, 8.4], "range": [0.5, 0.4, 0.3], "range_without_RPBE": [0.4, 0.4, 0.3]}}}, "in_rev-vdW-DF2": {"apart": {"CH3C*": "C to 3 Rh", "CH2C*": "C to 3 Rh; C to 1 Rh", "H*": "H to 3 Rh"}, "along_the_path": {"before": {"eV_against_the_top_on_the_structures_mesh": -0.83, "parting_C2–H5_Å": 1.1, "bonded": "C to 3 Rh"}, "top": {"eV_against_the_top_on_the_structures_mesh": 0.0, "parting_C2–H5_Å": 1.61, "bonded": "C to 3 Rh; C to 1 Rh; H to 1 Rh"}, "after": {"eV_against_the_top_on_the_structures_mesh": -0.58, "parting_C2–H5_Å": 2.69, "bonded": "C to 3 Rh; C to 1 Rh; H to 3 Rh"}}, "at_the_top": {"bonds_to_the_slab_Å": {"C1–Rh(s)": [1.96, 1.96, 2.05], "C2–Rh(s)": [2.24], "H5–Rh(s)": [1.64]}, "own_bonds_Å": {"C1–C2": 1.43, "C2–H3": 1.1, "C2–H4": 1.1}, "bader_charge_e": -0.23, "bader_charges_e": {"C1": -0.33, "C2": -0.06, "H3": 0.07, "H4": 0.07, "H5": 0.01}, "work_function_eV": {"clean": 5.43, "with_it": 4.91}, "d_band_centre_of_the_bonded_atoms_when_clean_eV": -1.77, "largest_move_of_a_slab_atom_Å": 0.17, "wavenumbers_cm-1": "866i 167 264 269 434 476 498 841 993 1032 1195 1395 1808 2985 3067", "structure_Å": "C1 0.00 0.00 1.25; C2 -0.88 -0.49 2.27; H3 -0.56 -1.37 2.85; H4 -1.47 0.24 2.84; H5 -2.15 -1.21 1.61; Rh(s) -1.50 -0.86 0.15; Rh(s) 1.31 -0.86 0.08; Rh(s) -0.10 1.56 0.08"}}, "run_times": ["a search for a fragment's poses with the learned potential PET-MAD (69 atoms): 118 s on 16 vCPUs (AMD EPYC).", "a search for a step's saddles with the learned potential PET-MAD (69 atoms): 484 s on 16 vCPUs (AMD EPYC).", "rev-vdW-DF2 search for a saddle and its ends in our DFT code, with the learned potential PET-MAD choosing the steps (69 atoms): 368 s on 16 vCPUs (AMD EPYC).", "rev-vdW-DF2 relaxation of a slab in our DFT code (64 atoms): 27 s on 16 vCPUs (AMD EPYC).", "rev-vdW-DF2 single point on a slab in our DFT code, with a search for lower electronic states, 3 runs (64 to 69 atoms): 21 to 254 s each on 16 vCPUs (AMD EPYC).", "r²SCAN+rVV10 single point on a slab in our DFT code, with a search for lower electronic states, 2 runs (64 to 69 atoms): 103 to 172 s each on 16 vCPUs (AMD EPYC).", "optB88-vdW single point on a slab in our DFT code, with a search for lower electronic states, 2 runs (64 to 69 atoms): 43 to 45 s each on 16 vCPUs (AMD EPYC).", "RPBE single point on a slab in our DFT code, with a search for lower electronic states, 2 runs (64 to 69 atoms): 26 to 34 s each on 16 vCPUs (AMD EPYC).", "searches for saddles and their ends with a learned potential, and not DFT (69 atoms): 15 s on one shared H100.", "rev-vdW-DF2 force constants of an adsorbate by finite differences in our DFT code (69 atoms): 325 s on 16 vCPUs (AMD EPYC)."]}